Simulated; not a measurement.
{"subject": "Segregation of Al to the coherent interface of Cu(111) with two sheets of h-BN", "series": ["Guests at the coherent interface of Cu(111) with two sheets of h-BN, in which the guest changes", "Al at the interfaces of Cu (fcc), in which the other material or the faces that meet changes"], "method": "Plane-wave PAW r²SCAN+rVV10, at a cutoff of 510 eV, with no spin–orbit coupling, zero-point energy or entropy. The periodic cell has 132 sites and one guest for every 0.66 nm² of the interface, 8.7 Å from its images. Its size is fixed, and its second interface, whose atoms are held, is 15.4 Å away across the Cu. The learned potential PET-MAD proposed forms at the interface from 17 starts. r²SCAN+rVV10 relaxed 4 of those forms, mostly the likeliest to be lowest. The perfect crystal, in a cell of 108 sites, was searched likewise. The starts had the guest both on sites and in holes, and an atom that it replaces goes to the perfect crystal. A guest beside a vacancy wasn't tried, and a large one may lie lower there. Nor was it tried on the sites of the BN or inside that, where it may lie lower. Relaxations ran to 0.015 eV/Å, looser than the program's default, on 6 k-points with a Gaussian smearing of 0.25 eV. Each energy is a single point on 37 k-points, at a smearing of 0.15 eV, with a search for lower electronic states, extrapolated to no smearing. In those the program solves a few k-points and interpolates to the rest, which isn't its default, and the search's trials take a coarser mesh. The other cells' meshes are about as dense. The other methods are such single points on r²SCAN+rVV10's lowest structures, scaled to their own volume of Cu: rev-vdW-DF2 (480 eV, lengths × 1.0138) and RPBE+D4 (480 eV, lengths × 0.998). Neighbours are an element's atoms up to 1.25 times as far as its nearest. A segregation energy is a form's energy less that of the guest's lowest form in the perfect crystal, so a negative one means that the interface binds it. Whether the guest would dissolve or precipitate isn't tested.", "known_errors": "In our tests on 6 cases at interfaces, twice the area moved the lowest segregation energy by 0.04 eV on average (8% of the mean size, and at most 0.11 eV), and the change in the work of separation by 0.07 eV on average (8% of the mean size, and at most 0.18 eV). Harder searches on other potentials found a form over 0.05 eV lower, in the bulk or at the interface, in none of 20 random cases, and on the faces in 4 of 20. None of those tests had a compound wire or SiO2. ", "lab_check": "Too few measurements could be compared to pass or fail our segregation energies at interfaces. Against the only one, a loosely measured enthalpy at Al's interface with Al₂O₃, r²SCAN bound the guest too weakly, by 57% of the measured size.", "clean_interface": {"method": "r²SCAN+rVV10", "surface_cells_of_wire_and_partner": [1, 1], "angle_between_their_shortest_lattice_vectors_deg": 0.0, "wire_strain_percent": 0, "partner_principal_strains_percent": [0.7, 0.7], "wire_thickness_A": 15.4, "partner_thickness_A": 6.4, "wire_atoms_in_a_full_layer": 12, "wire_atoms_added_at_the_interface": 0, "wires_outer_layers": [{"atoms": 12, "spacing_from_the_partners_first_layer_A": 3.12}], "pairs_across_the_interface": {"Cu-B": {"shortest_A": 3.44}, "Cu-N": {"shortest_A": 3.13}}, "work_of_separation_J_m2": 0.53, "work_of_parting_one_layer_within_the_wire_J_m2": 3.28, "found_by": "learned potentials' searches over translations and the number of the wire's atoms, with the lowest forms relaxed in r²SCAN+rVV10. The orientation and termination were chosen, and the interface was kept sharp."}, "in_the_perfect_crystal": [{"form": "in place of Cu", "r²SCAN+rVV10": {"site_without_the_guest": {"neighbours": "12 Cu at a mean 2.52 Å", "Voronoi_volume_A3": 11.3}, "guest_to_neighbours_A": {"Cu": [2.53, 2.53, 2.53, 2.53, 2.53, 2.53, 2.53, 2.53, 2.53, 2.53, 2.53, 2.53]}, "guest_Voronoi_volume_A3": 11.5, "largest_move_of_the_host_A": 0.02, "guest_Bader_charge_e": 1.8, "guest_Hirshfeld_moment_muB": 0.0}, "rev-vdW-DF2": {"guest_Hirshfeld_moment_muB": 0.0}, "RPBE+D4": {"guest_Hirshfeld_moment_muB": 0.0}}], "at_the_interface": [{"form": "in place of Cu, 1.6 Å from the plane (the roomiest site)", "such_places_per_nm2": 18.22, "r²SCAN+rVV10": {"site_without_the_guest": {"neighbours": "9 Cu at a mean 2.51 Å, 1 N at a mean 3.13 Å and 6 B at a mean 3.85 Å", "Voronoi_volume_A3": 13.8}, "guest_to_neighbours_A": {"Cu": [2.52, 2.52, 2.52, 2.52, 2.52, 2.52, 2.58, 2.58, 2.58], "N": [3.12], "B": [3.43, 3.43, 3.43, 4.24, 4.24, 4.25]}, "guest_Voronoi_volume_A3": 14.3, "largest_move_of_the_host_A": 0.07, "guest_Bader_charge_e": 1.48, "guest_Hirshfeld_moment_muB": 0.0, "segregation_energy_eV": -0.09}, "rev-vdW-DF2": {"guest_Hirshfeld_moment_muB": 0.0}, "RPBE+D4": {"guest_Hirshfeld_moment_muB": 0.0}}, {"form": "in place of Cu, 3.6 Å from the plane (the tightest site)", "such_places_per_nm2": 18.22, "r²SCAN+rVV10": {"site_without_the_guest": {"neighbours": "12 Cu at a mean 2.51 Å", "Voronoi_volume_A3": 11.2}, "guest_to_neighbours_A": {"Cu": [2.52, 2.52, 2.52, 2.53, 2.53, 2.53, 2.53, 2.53, 2.53, 2.54, 2.54, 2.54]}, "guest_Voronoi_volume_A3": 11.5, "largest_move_of_the_host_A": 0.06, "guest_Bader_charge_e": 1.83, "guest_Hirshfeld_moment_muB": 0.0, "segregation_energy_eV": 0.08}}, {"form": "on a site of Cu, whose atom it has pushed into a hole, 1.6 Å from the plane", "such_places_per_nm2": 18.22, "r²SCAN+rVV10": {"site_without_the_guest": {"neighbours": "9 Cu at a mean 2.51 Å, 1 N at a mean 3.13 Å and 6 B at a mean 3.85 Å", "Voronoi_volume_A3": 13.8}, "guest_to_neighbours_A": {"Cu": [2.53, 2.53, 2.55, 2.55, 2.57, 2.57, 2.57, 2.58, 2.59, 2.59], "N": [3.42, 4.13, 4.13, 4.16, 4.16, 4.26, 4.27]}, "guest_Voronoi_volume_A3": 14.2, "largest_move_of_the_host_but_for_the_pushed_atom_A": 0.36, "guest_Bader_charge_e": 1.55, "guest_Hirshfeld_moment_muB": 0.0, "segregation_energy_eV": 1.21}}, {"form": "on a site of Cu, whose atom it has pushed into a hole, 3.6 Å from the plane", "such_places_per_nm2": 18.22, "r²SCAN+rVV10": {"site_without_the_guest": {"neighbours": "12 Cu at a mean 2.51 Å", "Voronoi_volume_A3": 11.2}, "guest_to_neighbours_A": {"Cu": [2.47, 2.51, 2.51, 2.51, 2.53, 2.53, 2.53, 2.53, 2.54, 2.54, 2.54, 2.54]}, "guest_Voronoi_volume_A3": 11.4, "largest_move_of_the_host_but_for_the_pushed_atom_A": 0.3, "guest_Bader_charge_e": 1.85, "guest_Hirshfeld_moment_muB": 0.0, "segregation_energy_eV": 1.37}}], "lowest_form": {"segregation_energy_eV": {"r²SCAN+rVV10": -0.09, "rev-vdW-DF2": -0.07, "RPBE+D4": -0.07}, "agreement": "The methods agree on the sign. In r²SCAN+rVV10, rev-vdW-DF2 and RPBE+D4 the interface binds the guest. They span 0.02 eV, or 22% of the largest."}, "cohesion": {"method": "The cell is parted between its two materials by 13 Å of vacuum, with a dipole correction, and relaxed. The change in the work of separation is the guest's energy on the faces less that in its lowest form at the interface (Rice and Wang's measure), so a positive one strengthens it and a negative one embrittles it. This is ideal brittle parting, with no plasticity, and it matters only as far as the guest gathers there. r²SCAN+rVV10 relaxed 4 of the potential's forms on the faces. The two materials stay joined at the cell's second interface.", "lab_check": "This sort missed its lab check, of the sign of a guest's effect on adhesion. With the guest in the lowest form that counted on either face, r²SCAN (in some cases r²SCAN+rVV10) had the right sign in 12 of 13 cases where it lowers a measured adhesion, and in 6 of 11 where it raises one (3 of 11 before we found values on oxides' faces unsound, and stopped counting them). With the guest kept on the wire's face those were 9 of 13 and 9 of 11. Most of the measurements are loose, and a bare face can be far more reactive than a real one.", "doubts": ["Some of these results are doubtful; see the notes after them."], "with_the_guest_on_the_face_of_the_wire": {"form": "in place of Cu, 0.2 Å beyond the outermost plane of the face of Cu", "r²SCAN+rVV10": {"site_without_the_guest": {"neighbours": "9 Cu at a mean 2.51 Å"}, "guest_to_neighbours_A": {"Cu": [2.53, 2.53, 2.53, 2.53, 2.53, 2.53, 2.64, 2.64, 2.64]}, "largest_move_of_the_host_A": 0.04, "guest_Bader_charge_e": 1.4, "guest_Hirshfeld_moment_muB": 0.0, "change_in_work_function_eV": 0.01, "segregation_energy_eV": -0.22}, "rev-vdW-DF2": {"guest_Hirshfeld_moment_muB": 0.0}, "RPBE+D4": {"guest_Hirshfeld_moment_muB": 0.0}, "change_in_work_of_separation_eV_per_guest": {"r²SCAN+rVV10": -0.13, "rev-vdW-DF2": -0.06, "RPBE+D4": -0.14}, "at_this_coverage": {"r²SCAN+rVV10": {"J_m2": -0.03, "percent_of_the_clean_work": -6.0}}, "agreement": "The methods agree on the sign. In r²SCAN+rVV10, rev-vdW-DF2 and RPBE+D4 it lowers the work of separation of the interface. They span 0.08 eV, or 57% of the largest."}, "with_the_guest_on_the_face_of_the_other_material": {"form": "added, 2.5 Å beyond the outermost plane of the face of BN", "r²SCAN+rVV10": {"guest_to_neighbours_A": {"N": [2.4], "B": [2.9, 2.9, 2.9]}, "largest_move_of_the_host_A": 0.09, "guest_Bader_charge_e": 0.32, "guest_Hirshfeld_moment_muB": 0.55, "change_in_work_function_eV": -0.6, "segregation_energy_eV": 4.12}, "rev-vdW-DF2": {"guest_Hirshfeld_moment_muB": 0.52}, "RPBE+D4": {"guest_Hirshfeld_moment_muB": 0.54}, "change_in_work_of_separation_eV_per_guest": {"r²SCAN+rVV10": 4.21, "rev-vdW-DF2": 3.71, "RPBE+D4": 3.81}, "at_this_coverage": {"r²SCAN+rVV10": {"J_m2": 1.02, "percent_of_the_clean_work": 193.2}}, "agreement": "The methods agree on the sign. In r²SCAN+rVV10, rev-vdW-DF2 and RPBE+D4 it raises the work of this parting, which isn't the easiest. They span 0.50 eV, or 12% of the largest."}, "notes_on_the_results": {"doubts": ["In r²SCAN+rVV10, on the faces, the final single point has forces of up to 0.29 eV/Å, so the form may lie somewhat lower."]}}, "structure": {"about": "The lowest form at the interface, relaxed in r²SCAN+rVV10, in Å, from the guest outwards. The interface is normal to z.", "cell": [[7.552, 4.36, 0.0], [-7.552, 4.36, 0.0], [-1.259, 0.727, 21.776]], "atoms": "Al 0.00 0.00 0.00; Cu -2.52 0.00 -0.07; Cu -1.26 2.18 -0.07; Cu 1.26 2.18 -0.06; Cu -1.26 -2.19 -0.06; Cu 1.26 -2.19 -0.07; Cu 2.52 0.00 -0.07; Cu -1.26 0.73 -2.13; Cu 0.00 -1.46 -2.13; Cu 1.26 0.73 -2.13; N 0.01 0.00 3.12; B -1.25 0.72 3.11; B 0.01 -1.46 3.11; B 1.27 0.72 3.11; Cu -2.51 -1.45 -2.11; Cu 0.00 2.90 -2.11; Cu 2.52 -1.45 -2.11; N -2.51 0.00 3.11; N -1.25 2.18 3.10; N -1.25 -2.18 3.11; N 1.27 2.18 3.11; N 1.27 -2.18 3.10; N 2.53 0.00 3.10; B -2.51 -1.46 3.09; B 0.01 2.90 3.09; B 2.53 -1.46 3.09; Cu -3.77 -2.18 -0.07; Cu 3.77 -2.18 -0.07; Cu -3.77 0.73 -2.10; Cu 1.26 -3.64 -2.10; Cu 3.78 0.73 -2.10; Cu -1.25 -0.73 -4.17; Cu 0.01 1.45 -4.17; Cu 1.27 -0.73 -4.17; B -3.77 0.72 3.09; B -2.51 2.90 3.09; B -1.25 -3.64 3.09; B 3.78 0.72 3.09; Cu -5.03 0.00 -0.07; Cu 5.04 0.00 -0.07; Cu -2.52 1.45 -4.16; Cu 0.01 -2.92 -4.16; Cu 2.53 1.45 -4.16; N -3.77 2.18 3.09; N -3.77 -2.18 3.09; Cu -5.03 -1.46 -2.10; Cu 5.03 -1.45 -2.10; Cu -3.77 -0.73 -4.15; Cu -2.51 -2.91 -4.15; Cu 1.27 3.63 -4.15; Cu 2.52 -2.91 -4.15; Cu 3.78 -0.73 -4.15; N -5.03 0.00 3.09; N 5.04 0.00 3.09; B -5.03 -1.46 3.09; Cu 0.01 0.00 -6.22; B 0.02 -0.01 6.32; N -1.24 0.72 6.31; N 0.01 -1.46 6.31; N 1.27 0.72 6.31; Cu 6.30 0.72 -2.10; Cu -2.51 0.00 -6.21; Cu -1.25 2.18 -6.21; Cu -1.25 -2.19 -6.21; Cu 1.27 2.18 -6.21; Cu 1.26 -2.18 -6.21; Cu 2.53 0.00 -6.21; B -2.50 -0.01 6.32; B -1.24 2.17 6.32; B -1.24 -2.19 6.32; B 1.27 2.17 6.32; B 1.27 -2.19 6.32; B 2.53 -0.01 6.32; N -2.50 -1.46 6.31; N 0.01 2.90 6.31; N 2.53 -1.46 6.31; B -6.29 0.72 3.09; N -3.76 0.72 6.31; N -2.50 2.90 6.31; N -1.24 -3.64 6.31; N 3.79 0.72 6.31; Cu 7.55 0.00 -0.07; Cu 6.30 -0.73 -4.15; Cu -3.77 -2.18 -6.21; Cu 3.78 -2.18 -6.21; B -3.76 2.17 6.32; B -3.76 -2.19 6.32; Cu -5.03 0.00 -6.21; Cu 5.04 0.00 -6.21; B -5.02 -0.01 6.32; B 5.05 -0.01 6.32; N -7.54 0.00 3.09; N -5.02 -1.46 6.31; Cu -1.25 0.72 -8.27; Cu 0.01 -1.46 -8.27; Cu 1.27 0.72 -8.27; Cu -2.51 -1.46 -8.27; Cu 0.01 2.90 -8.27; Cu 2.52 -1.46 -8.27; N -6.28 0.72 6.31; Cu -3.77 0.72 -8.27; Cu 1.27 -3.64 -8.27; Cu 3.79 0.72 -8.27; Cu -1.24 0.72 9.43; Cu 0.01 -1.46 9.43; Cu 1.27 0.72 9.43; Cu -5.03 -1.46 -8.26; Cu 7.56 -0.01 -6.21; Cu 5.04 -1.46 -8.27; B -7.54 -0.01 6.32; Cu -2.50 -1.46 9.43; Cu 0.01 2.90 9.43; Cu 2.53 -1.46 9.43; Cu -3.76 0.72 9.43; Cu -2.50 2.90 9.43; Cu -1.24 -3.64 9.43; Cu 3.79 0.72 9.43; Cu -1.24 -0.73 -10.31; Cu 0.01 1.45 -10.31; Cu 1.27 -0.73 -10.31; Cu 6.30 0.72 -8.26; Cu -2.50 1.45 -10.31; Cu 0.01 -2.91 -10.31; Cu 2.53 1.45 -10.31; Cu -5.02 -1.46 9.43; Cu -3.76 -0.73 -10.31; Cu -2.50 -2.91 -10.31; Cu 2.53 -2.91 -10.31; Cu 3.79 -0.73 -10.31; Cu -6.28 0.72 9.43; Cu -6.28 -0.73 -10.31; Cu 6.31 -0.73 -10.31"}, "run_times": ["r²SCAN+rVV10 stresses of the perfect crystal, for its lattice, in the DFT code (1 atoms): 5 s on 16 vCPUs (AMD EPYC).", "relaxations with the learned potential PET-MAD, which propose the guest's sites, 3 runs (108 to 132 atoms): 119 to 219 s each on 16 vCPUs (AMD EPYC, Intel Xeon).", "r²SCAN+rVV10 relaxation, 16 runs (108 to 133 atoms): 99 to 1,358 s each on 8 vCPUs (AMD EPYC, Intel Xeon).", "r²SCAN+rVV10 single point, with a search for lower electronic states, in the DFT code, 7 runs (108 to 133 atoms): 597 to 954 s each on 16 vCPUs (AMD EPYC, Intel Xeon).", "rev-vdW-DF2 stresses of the perfect crystal, for its lattice, in the DFT code (1 atoms): 6 s on 16 vCPUs (AMD EPYC).", "rev-vdW-DF2 single point, with a search for lower electronic states, in the DFT code, 6 runs (108 to 133 atoms): 23 to 46 s each on one H100.", "rev-vdW-DF2 single point, with a search for lower electronic states, in the DFT code (108 atoms): 297 s on 16 vCPUs (AMD EPYC).", "RPBE+D4 stresses of the perfect crystal, for its lattice, in the DFT code (1 atoms): 6 s on 16 vCPUs (AMD EPYC).", "RPBE+D4 single point, with a search for lower electronic states, in the DFT code, 6 runs (108 to 133 atoms): 21 to 108 s each on one H100.", "RPBE+D4 single point, with a search for lower electronic states, in the DFT code (108 atoms): 388 s on 16 vCPUs (Intel Xeon).", "r²SCAN+rVV10 single point, with a search for lower electronic states, in the DFT code, 3 runs (132 to 133 atoms): 52 to 1,360 s each on one H100."]}